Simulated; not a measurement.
{"formula": "Mg7Sn2Bi2", "space_group": "Cmmm", "property": "relaxed structure and formation energy", "method": {"name": "r²SCAN", "program": "our DFT code", "known_error": "On alloys and other crystals with few anions or none in our tests, it missed measured formation enthalpies by 0.05 eV per atom and volumes by 1.5% on average. Its competing phases and elements may have used any of our builds. Put on one zero, their energies agreed within 0.13 meV per atom in nine of ten, but about one magnetic run in fifty ended in another state."}, "notes": ["The hull is built from a list of measured and predicted phases of these elements, in the same method. Most of those were relaxed by a learned potential and then loosely by DFT, which in a few left the potential's cell as it was.", "Without spin–orbit coupling, which lowers free atoms of Tl, Pb, Bi and Po, the cohesive energy is too high.", "A label such as Mg1 counts that element's sites, in the structure's order.", "The formation energy is relative to hcp Mg, grey Sn and rhombohedral Bi.", "Our list of phases has no other structure of this formula, so none was compared.", "Without spin–orbit coupling, the gap in r²SCAN of a compound of Pb, Bi or Po can be far wider than the real one, as it is in PbTe and Bi₂Te₃."], "caution": "Some of these results are doubtful; see the notes after them.", "structure": {"cell": {"a": 9.383, "b": 9.742, "c": 6.851}, "sites": [["Mg", "2a", 0, 0, 0], ["Mg", "4l", 0, 0.5, 0.2725], ["Mg", "8m", 0.25, 0.25, 0.2442], ["Sn", "4i", 0, 0.2777, 0], ["Bi", "4h", 0.2241, 0, 0.5]], "relaxed_in": "r²SCAN", "before_relaxation": {"source": "a calculated one from the Alexandria database", "space_group": "Cmmm", "cell": {"a": 9.383, "b": 9.822, "c": 6.905}, "sites": [["Mg", "2a", 0, 0, 0], ["Mg", "4l", 0, 0.5, 0.2762], ["Mg", "8m", 0.25, 0.25, 0.2439], ["Sn", "4i", 0, 0.2794, 0], ["Bi", "4h", 0.2144, 0, 0.5]]}}, "values": {"formation_energy_eV_per_atom": -0.226, "energy_above_hull_meV_per_atom": 63, "cohesive_energy_eV_per_atom": 2.32, "band_gap_eV": 0.09, "gap_is_direct": false, "least_direct_gap_eV": 0.13, "density_g_per_cm3": 4.38, "volume_Å3_per_atom": 28.46, "magnetic_order": "none", "formation_energy_with_spin_orbit_eV_per_atom": -0.212, "band_gap_with_spin_orbit_eV": 0.0, "states_at_fermi_level_with_spin_orbit_per_eV_per_atom": null, "dimensions_of_bonding": 3, "is_polar": false, "nearest_neighbours_Å": {"Mg–Sn": 2.71, "Mg–Bi": 3.01}, "neighbours": {"Mg1": "2 Sn at 2.71 Å (180° apart)", "Mg2": "2 Sn at 2.86 Å, 2 Bi at 3.02 Å and 5 Mg (1 at 3.12 and 4 at 3.39 Å)", "Mg3": "2 Sn at 2.89 Å, 2 Bi at 3.01 Å and 4 Mg (1 at 3.35, 2 at 3.39 and 1 at 3.51 Å)", "Sn": "7 Mg (1 at 2.71, 2 at 2.86 and 4 at 2.89 Å)", "Bi": "6 Mg (4 at 3.01 and 2 at 3.02 Å)"}, "lowest_mixture_of_other_formulas": [{"formula": "Mg2Sn", "space_group": "Fm-3m", "share_of_atoms": 0.545, "formation_energy_eV_per_atom": -0.26, "structure_is_from": "the Materials Project"}, {"formula": "Mg3Bi2", "space_group": "Ia-3", "share_of_atoms": 0.455, "formation_energy_eV_per_atom": -0.324, "structure_is_from": "the Materials Project"}], "energy_above_that_mixture_meV_per_atom": 63}, "notes_on_the_results": {"notes": ["DFT reaches this structure both by itself and after a learned potential has taken the relaxation's first steps. No distortion of lower symmetry was looked for, except any that an order of spins or orbitals brings, so the crystal may be unstable against one.", "The values with spin–orbit coupling rest on a further run, with no atom moved. All the others leave it out. In our tests on six compounds, our DFT code and VASP differed by 0.01 eV per atom on average in the coupling's effect on the formation energy. Its states at the Fermi level have no value with spin–orbit coupling, since the mesh of k-points doesn't resolve so few.", "With a gap as narrow as this crystal's, r²SCAN can put the wrong valley lowest, as it does in Ge.", "No moments survive from a start with parallel spins.", "The band gap is indirect, from a point near k = (0, 0.19, 0) to a point near k = (0.09, 0, 0). At their nearest, the two edges' k-points lie 0.14 Å⁻¹ apart. The least direct gap lies at Γ. Here k is in the reciprocal axes of the conventional cell.", "With spin–orbit coupling it has no gap, as the valence and conduction bands overlap by at least 0.06 eV."]}, "run_times": {"relaxation_and_ground_state": ["The learned potential PET-MAD, first guess at the structure, which DFT may not use (11 atoms): 13 s on 4 vCPUs (AMD EPYC).", "Our DFT code, r²SCAN single point, 6 runs (11 atoms): from 6 s (36 k-points, light settings) to 14 s (32 k-points, spin-polarised) on 4 vCPUs (AMD EPYC), summing to 60 s.", "Our DFT code, r²SCAN relaxation, 2 runs (11 atoms): 12 s (48 k-points, 4 steps) and 18 s (54 k-points, 6 steps) on 4 vCPUs (AMD EPYC).", "Our DFT code, r²SCAN single point with band energies (11 atoms, 96 k-points, bands at 91 k-points): 13 s on 16 vCPUs (AMD EPYC).", "Our DFT code, r²SCAN single point with band energies, 3 runs (11 atoms, 96 k-points): from 12 s (bands at 11 k-points) to 16 s (bands at 27 k-points) on 4 vCPUs (AMD EPYC), summing to 42 s.", "Our DFT code, r²SCAN+SOC single point with band energies (11 atoms, 36 k-points, bands at 12 k-points): 11 s on 16 vCPUs (AMD EPYC).", "Our DFT code, r²SCAN+SOC single point with density of states (11 atoms, 54 k-points, 432-point k-mesh for the density of states): 94 s on 16 vCPUs (AMD EPYC).", "Together these used 41 vCPU-minutes."]}}